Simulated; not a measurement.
{"formula": "U4Tc7Ge6", "space_group": "Im-3m", "property": "surface energy and work function", "of": {"face": "(1 0 0)", "terminations": ["Ge, with U4Tc2 at 0.50 Å beneath it as cut", "Tc5Ge4, with Ge at 1.58 Å beneath it as cut"]}, "method": {"name": "r²SCAN on a slab", "program": "dft", "known_error": "In our r²SCAN tests on four faces of Fe and Ni, work functions were 0.25 to 1.0 eV too low, and Fe's mean surface energy matched measurement; other magnets' are untested."}, "notes": ["The slab was started in the crystal's magnetic order, and no other was tried at the face.", "Its f electrons can settle in other orbitals than the crystal's, which isn't checked directly. In our tests that moved a metal's surface energy by about 0.1 J/m², and made an oxide's far too high.", "The surface stress is rough: in our test on one face of a metal, it went from 0.8 to 1.9 N/m with the mesh and the thickness.", "The moments are sizes, for each element's outermost atoms, however deep those lie. Each is within a sphere whose radius is about 0.4 of its atom's shortest bond, so a change in that bond at the face changes the value by that alone.", "The cut breaks 13.0 Tc–Ge (2.58 to 2.61 Å), 11.6 U–Ge (2.98 Å), 11.6 U–Tc (2.94 Å) and 5.8 Tc–Tc (2.94 Å) bonds per nm², for the two new faces together.", "The slab's two sides differ, so its energy and stress are their means, and any pair of numbers is in the order of the terminations.", "The slab is bare and stoichiometric. A learned potential (PET-OMat) chose its cut and starting positions, from which r²SCAN relaxed it, with its middle held. A reconstruction may have been missed, and no other thickness was tried.", "The values leave out spin–orbit coupling.", "The remaining notes are on the crystal's structure and ground state.", "A partly filled 5f shell has several states in r²SCAN, and a calculation can end in one that is up to 0.1 eV per atom above the lowest, with another gap and another ranking of the magnetic orders. In our tests, r²SCAN's volumes for metals with moments on uranium ran from 4% too small to 7% too large.", "DFT can miss strong correlation in the 5f bands of uranium, so the real states at the Fermi level may be quite different.", "r²SCAN can give a metal moments that are too large, or that the real one lacks, and can choose the wrong order."], "caution": "Some of these results are doubtful; see the notes after them.", "values": {"mean_surface_energy_J_per_m2": 2.24, "work_function_eV": [3.83, 4.43], "mean_tensile_surface_stress_averaged_over_directions_N_per_m": 1.8, "outer_atoms_move_out_from_slab_middle_A": [{"Ge": 0.14}, {"Tc": {"least": -0.23, "greatest": -0.11}, "Ge": 0.19}], "moment_within_spheres_of_topmost_atoms_μB": [{"U": 1.94, "Tc": 0.05}, {"U": 1.36, "Tc": {"least": 0.08, "greatest": 0.58}}], "their_moment_within_spheres_in_the_crystal_μB": [{"U": 1.18, "Tc": 0.34}, {"U": 1.18, "Tc": 0.35}]}, "structure": {"cell": {"a": 8.32}, "sites": [["U", "8c", 0.25, 0.25, 0.25], ["Tc", "2a", 0, 0, 0], ["Tc", "12d", 0.25, 0, 0.5], ["Ge", "12e", 0.3097, 0, 0]], "relaxed_in": "r²SCAN", "starting_structure": "a calculated one from the Materials Project", "slab": {"atoms": 51, "thickness_A": 12.5, "surface_cell": {"a": 8.32, "b": 8.32, "gamma": 90.0}}}, "ground_state": {"method": "r²SCAN", "program": "dft", "energy_above_hull_meV_per_atom": 0, "magnetic_order": "ferromagnetic"}, "notes_on_the_results": {"notes": ["The final run, on a finer mesh than the relaxation's, leaves forces of up to 0.18 eV/Å, so the moves are rough.", "Another cut of this face gives 2.16 J/m², as the mean of its two sides.", "Another cut of this face gives 2.28 J/m².", "The remaining notes are on the crystal's structure and ground state.", "The ground state's moments on uranium are the spins alone, without the orbital moments that spin–orbit coupling brings. The real moments on uranium, and their order, may be quite different, and in many such metals they vanish.", "Spin–orbit coupling takes the ground state's density of states at the Fermi level from 0.50 to 0.66 per eV per atom. So large a change may come from a sharp peak, and is then unreliable.", "Spin–orbit coupling takes the ground state's largest spin moment from 1.17 to 0.79 μB."]}, "run_times": {"this_property": ["The learned potential PET-OMat, first guess at the structure, which DFT may not use (17 atoms): 12 s on 4 vCPUs (Intel Xeon).", "The learned potential PET-OMat, screening and relaxations of candidate slabs, 3 runs (at most 96 atoms): from 35 s (1 face) to 1.9 min (6 faces) on 16 vCPUs, summing to 3.3 min.", "r²SCAN relaxation in a fixed cell, 6 runs (spin-polarised, cell with vacuum): from 2.6 min (34 atoms, 25 k-points, 7 steps) to 26 min (68 atoms, 15 k-points, 18 steps) on 16 vCPUs (AMD EPYC), summing to 58 min.", "r²SCAN single point, 10 runs (spin-polarised): from 97 s (34 atoms, 64 k-points, cell with vacuum) to 15 min (34 atoms, 384 k-points) on 16 vCPUs (AMD EPYC), summing to 66 min.", "Together these used 34 vCPU-hours.", "These runs were for 6 cuts of its faces together."]}}